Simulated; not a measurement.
{"formula": "Nd5O4(TeO3)2Cl3", "space_group": "C2/m", "property": "lattice thermal conductivity", "of": {"temperature_K": 300}, "method": {"name": "harmonic phonons by finite displacements in r²SCAN", "program": "Our DFT code for the forces and phonopy 4.13 for the interpolation, with our own scripts for the force constants and sums", "known_error": "In our tests of r²SCAN, 11 of 136 crystals with a measured structure had an imaginary mode, and in 7 crystals whose lowest mode was at 20i to 73i cm⁻¹, VASP's lay within 9 cm⁻¹ of it."}, "notes": ["Wavevectors q are in the reciprocal axes of the conventional cell.", "Our tests of these vibrations against measurement had no crystal with a partly filled 4f shell in the core.", "The values leave out spin–orbit coupling.", "The remaining notes are on the crystal's structure and ground state.", "Nd is calculated as trivalent, with its 4f electrons held in the core, so their moment and levels are left out. Its PAW file is pslibrary's, regenerated with an added f projector that was set by agreement with VASP.", "The gap in r²SCAN is usually too narrow, but the 4f levels that are left out, above all Pr's and Tb's, can really lie inside a wide gap, and make the real one narrower still.", "The ground state's values with spin–orbit coupling are our DFT code's without it, plus the changes that VASP finds in r²SCAN, since our DFT code can't add it with our PAW files that hold 4f electrons in the core."], "structure": {"cell": {"a": 12.762, "b": 5.668, "c": 10.196, "beta": 90.32}, "sites": [["Nd", "2a", 0, 0, 0], ["Nd", "4i", 0.2908, 0, 0.1052], ["Nd", "4i", 0.3985, 0, 0.7684], ["Te", "4i", 0.0854, 0, 0.6733], ["Cl", "2d", 0, 0.5, 0.5], ["Cl", "4i", 0.1624, 0, 0.3491], ["O", "4i", 0.2246, 0, 0.7192], ["O", "8j", 0.052, 0.2415, 0.7957], ["O", "8j", 0.1456, 0.2534, 0.058]], "relaxed_in": "r²SCAN", "starting_structure": "a calculated one from the Materials Project"}, "values": {"conductivity_W_per_m_K": null}, "ground_state": {"method": "r²SCAN", "program": "our DFT code", "energy_above_hull_meV_per_atom": 0, "magnetic_order_without_4f_moments": "none"}, "notes_on_the_results": {"notes": ["No conductivity was calculated, since the Boltzmann equation needs every phonon to be real.", "There are imaginary modes at 1 of the 6 wavevectors that were calculated. The lowest calculated mode is 16i cm⁻¹ at q = (1, 0, 1/2). It has 38% of its kinetic energy on O, 28% on Nd and 27% on Cl, and moves the atoms mostly along b. O moves furthest. So the crystal would probably distort at 0 K, unless zero-point motion prevents it. Heat can make such a structure stable, which harmonic phonons can't show."]}, "run_times": {"this_property": ["Our DFT code, r²SCAN single point, 41 runs (20 atoms, 32 k-points): 28 to 53 s each on 4 vCPUs (AMD EPYC), summing to 26 min.", "Our DFT code, r²SCAN single point, 119 runs (40 atoms, 16 k-points): 23 to 36 s each on 16 vCPUs (AMD EPYC), summing to 57 min.", "Our DFT code, r²SCAN DFPT permittivity and Born charges with their ground state (20 atoms, 30 k-points, 288-point k-mesh for the field's response in a reduced basis): 8.6 min on 16 vCPUs (AMD EPYC).", "phonopy, phonon spectrum and thermal properties from given force constants (20 atoms): 8 s on 4 vCPUs (AMD EPYC).", "phonopy, phonon density of states from given force constants (20 atoms): 4 s on 4 vCPUs (AMD EPYC).", "Together these used 19 vCPU-hours."]}}